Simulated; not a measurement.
{"formula": "Bi2WO6", "space_group": "Pca2_1", "property": "an insulator's gap by self-consistent GW, with excitons in the screening", "method": {"name": "QSGW with the vertex, starting from the crystal as relaxed in r²SCAN", "program": "Our DFT code; VASP 6.6.1", "in_general": "Quasiparticle self-consistent GW, with a vertex that adds the attraction between electrons and holes to its screening, and so removes most of plain QSGW's excess. A like method missed measured gaps by 0.3 eV on average over 101 crystals (Großmann and colleagues, 2025). Spin–orbit coupling and phonons, which both narrow gaps, are left out. Our DFT code calculates the first step and VASP the further cycles. Our own scripts extrapolate the first step in plane waves and k-points, add the cycles' change, corrected for their coarse mesh, and interpolate onto denser bands."}, "structure": {"cell": {"a": 5.48, "b": 16.569, "c": 5.5}, "sites": [["Bi", "4a", 0.0228, 0.0768, 0], ["Bi", "4a", 0.0242, 0.5768, 0.4917], ["W", "4a", -0.0042, 0.7503, 0.0297], ["O", "4a", 0.0701, 0.1422, 0.6092], ["O", "4a", 0.0755, 0.643, 0.0977], ["O", "4a", 0.2149, 0.7694, 0.7952], ["O", "4a", 0.2283, 0.2688, 0.8498], ["O", "4a", 0.2356, 1.0003, 0.2863], ["O", "4a", 0.2352, 0.5005, 0.7766]], "relaxed_in": "r²SCAN", "starting_structure": "a measured one from the Crystallography Open Database"}, "values": {"band_gap_by_QSGW_with_the_vertex_in_eV": null, "least_direct_gap_by_QSGW_with_the_vertex_in_eV": null}, "notes_on_the_results": {"notes": ["QSGW with the vertex: no result. With the vertex the cycles or their screening don't settle, or the gap closes, on 4 k-points. It counts as no value, but in a run on 4 k-points, with no correction, the gap in successive cycles was 4.12, 4.07, 4.02, 3.96, 3.90, 3.75 eV.", "Plain QSGW, by VASP on top of our DFT code's G₀W₀ and without spin–orbit coupling or phonons, does give a gap. Between the two edge states HSE06 gives a gap of 3.37 eV, one step of GW from it gives 3.91 and QSGW gives 4.43. The last figure's numerical error is about ±0.20 eV. Spin–orbit coupling on Bi and W can narrow the gap by tenths of an eV or more where their p or d states form a band edge, above all a degenerate one."]}, "run_times": {"this_calculation": ["Our DFT code, G₀W₀@HSE06 quasiparticle energies with their ground state (36 atoms, 4 k-points, 1,294 bands, 100 eV screening cutoff): 82 s on 16 vCPUs (AMD EPYC).", "Our DFT code, G₀W₀@HSE06 quasiparticle energies with their ground state (36 atoms, 12 k-points, 1,294 bands, 100 eV screening cutoff): 3.1 min on 60 vCPUs (AMD EPYC).", "Our DFT code, G₀W₀@r²SCAN quasiparticle energies with their ground state, 2 runs (36 atoms, 2 k-points): 50 s (1,294 bands, 100 eV screening cutoff) and 1.7 min (1,440 bands, 105 eV screening cutoff) on 4 vCPUs (AMD EPYC).", "Our DFT code, G₀W₀@r²SCAN quasiparticle energies with their ground state (36 atoms, 2 k-points, 2,623 bands, 165 eV screening cutoff): 92 s on 16 vCPUs (AMD EPYC).", "Our DFT code, G₀W₀@r²SCAN quasiparticle energies with their ground state (36 atoms, 2 k-points, 4,974 bands, 260 eV screening cutoff): 2.7 min on 60 vCPUs (AMD EPYC).", "Our DFT code, r²SCAN single point with band energies (36 atoms, 18 k-points, bands at 5 k-points): 27 s on 4 vCPUs (AMD EPYC)."]}}